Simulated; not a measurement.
{"formula": "CuAlSeS", "space_group": "Cc", "property": "Seebeck coefficient against doping and temperature", "of": {"carriers": "holes"}, "method": {"name": "Boltzmann equation at a constant relaxation time, on r²SCAN's bands with spin–orbit coupling", "program": "The DFT code and BoltzTraP2 26.3.1", "known_error": "In our only tests with gaps over 1 eV in r²SCAN, on three oxides and TiCoSb, whose gaps reach 2.2 eV, it fell short of all 14 measured coefficients, typically by a third."}, "notes": ["BoltzTraP2 interpolated the bands from 307 k-points that symmetry leaves distinct, and misses further points near the edges by about 1 meV.", "Each mass is that of one parabolic band with as many holes and the same conductivity or Seebeck coefficient.", "The values without an axis are for grains of all orientations side by side. In so low a symmetry the axes are the conductivity's principal ones, which are found anew at each doping and temperature.", "While one sign of carrier conducts, the coefficient depends on how the relaxation time changes with energy, and not on its length. The second set of values has scattering in proportion to the density of states, which in doped crystals missed measurements by more, nearly always falling short, and sometimes had the wrong sign.", "Doping only moves the Fermi level in the static crystal's bands, which is crude at 10²¹ per cm³. Phonon drag and polarons are left out, and whether the crystal can be so doped or so heated isn't calculated.", "The remaining notes are on the crystal's structure and ground state.", "r²SCAN puts Cu's and Ag's filled d levels too high, so such a compound's gap is typically 0.6 to 1.1 eV too narrow, and can close."], "values": {"net_doping_per_cm3": [1e+18, 1e+19, 1e+20, 1e+21], "seebeck_coefficient_microvolt_per_K": {"300 K": [511, 317, 151, 72], "600 K": [654, 457, 272, 142], "900 K": [751, 553, 360, 194]}, "seebeck_coefficient_with_scattering_by_density_of_states_microvolt_per_K": {"300 K": [428, 235, 75, -8], "600 K": [544, 347, 160, 23], "900 K": [626, 428, 235, 70]}, "seebeck_coefficient_by_axis_microvolt_per_K": {"best conducting": {"300 K": [504, 309, 141, 53], "600 K": [631, 434, 247, 117], "900 K": [723, 525, 332, 170]}, "second": {"300 K": [531, 337, 170, 82], "600 K": [680, 482, 295, 153], "900 K": [770, 572, 377, 204]}, "third": {"300 K": [520, 327, 170, 110], "600 K": [709, 512, 328, 188], "900 K": [804, 606, 411, 232]}}, "conductivity_over_relaxation_time_1e18_per_ohm_m_s": {"300 K": [0.03, 0.3, 2.6, 16], "600 K": [0.021, 0.21, 1.9, 14], "900 K": [0.015, 0.14, 1.4, 12]}, "conductivity_over_relaxation_time_by_axis_1e18_per_ohm_m_s": {"best conducting": {"300 K": [0.062, 0.61, 5.1, 25], "600 K": [0.038, 0.38, 3.4, 21], "900 K": [0.023, 0.23, 2.2, 17]}, "second": {"300 K": [0.019, 0.18, 1.8, 15], "600 K": [0.015, 0.15, 1.5, 12], "900 K": [0.012, 0.12, 1.2, 10]}, "third": {"300 K": [0.01, 0.098, 0.88, 8.8], "600 K": [0.0088, 0.088, 0.87, 8.6], "900 K": [0.0081, 0.081, 0.8, 7.7]}}, "fermi_level_below_the_valence_band_top_eV": {"300 K": [-0.09, -0.03, 0.05, 0.19], "600 K": [-0.25, -0.13, -0.01, 0.15], "900 K": [-0.46, -0.28, -0.1, 0.1]}, "conductivity_mass_in_electron_masses": {"300 K": [0.93, 0.95, 1.1, 1.7], "600 K": [1.4, 1.4, 1.5, 2.0], "900 K": [1.9, 1.9, 2.0, 2.4]}, "seebeck_mass_in_electron_masses": {"300 K": [1.1, 1.2, 1.3, 2.5], "600 K": [1.7, 1.8, 1.9, 2.8], "900 K": [2.4, 2.5, 2.5, 3.0]}, "highest_power_factor_over_relaxation_time_1e10_W_per_m_K2_s": {"300 K": 8.4, "600 K": 28, "900 K": 44}, "doping_at_that_power_factor_per_cm3": {"300 K": 1e+21, "600 K": 1e+21, "900 K": 1e+21}, "seebeck_coefficient_at_that_power_factor_microvolt_per_K": {"300 K": 72, "600 K": 142, "900 K": 194}, "with_a_coefficient_of_at_least_100_microvolt_per_K": {"highest_power_factor_over_relaxation_time_1e10_W_per_m_K2_s": {"300 K": 6.3}, "doping_at_that_power_factor_per_cm3": {"300 K": 3e+20}, "seebeck_coefficient_at_that_power_factor_microvolt_per_K": {"300 K": 101}}, "gap_of_these_bands_eV": 1.87}, "structure": {"cell": {"a": 7.699, "b": 7.698, "c": 6.584, "beta": 125.29}, "sites": [["Cu", "4a", 0, 0.1403, 0], ["Al", "4a", 0.0209, 0.3812, 0.5003], ["Se", "4a", 0.1401, 0.1245, 0.7501], ["S", "4a", 0.1361, 0.3801, 0.2506]], "relaxed_in": "r²SCAN", "starting_structure": "a calculated one from the Open Quantum Materials Database"}, "ground_state": {"method": "r²SCAN", "program": "dft", "energy_above_hull_meV_per_atom": 5, "magnetic_order": "none"}, "notes_on_the_results": {"notes": ["The bands have a gap of 1.87 eV, against a gap of 1.88 eV without spin–orbit coupling.", "Within 0.3 eV of their top, the valence bands have maxima at Γ (one valley), at Γ (one valley, 0.20 eV lower) and at Γ (one valley, 0.24 eV lower).", "The highest power factor is sought among the dopings of 10¹⁷ to 10²¹ per cm³ that give the coefficient the carriers' own sign, and leave the Fermi level within 0.5 eV of the gap. At 300, 600 and 900 K it is still rising at one of those limits. At 300 K its coefficient is under 100 μV/K in size, so the carriers' own conduction of heat would leave a poor thermoelectric."]}, "run_times": {"this_property": ["r²SCAN+SOC single point with band energies, 4 runs (8 atoms, 60 k-points): from 8 s (bands at 5 k-points) to 25 s (bands at 173 k-points) on 16 vCPUs (AMD EPYC), summing to 64 s.", "BoltzTraP2, band interpolation and Boltzmann transport (8 atoms, 18 bands, 307 irreducible k-points): 28 s on 4 vCPUs (AMD EPYC).", "BoltzTraP2, band interpolation and search for valleys (8 atoms, 18 bands, 307 irreducible k-points): 20 s on 4 vCPUs (AMD EPYC).", "Together these used 20 vCPU-minutes."]}}